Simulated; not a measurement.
{"formula": "LaYF6", "space_group": "P4_2/m", "property": "effective masses", "method": {"name": "r²SCAN without spin–orbit coupling or phonons, as the bare bands' conductivity masses, averaged over each edge's carriers at 300 K", "program": "The DFT code and BoltzTraP2 26.3.1"}, "notes": ["A carrier's mass is the harmonic mean over directions.", "The distance to the next band is the least at one k-point, among the states within 0.1 eV of the edge.", "A density-of-states mass gives the effective density of states at 300 K, and can lie under the conductivity mass where a band isn't parabolic.", "Values are capped at 50 mₑ. A heavier mass is only rough, and the interpolation's noise can make it far too light.", "The remaining notes are on the crystal's structure and ground state.", "The gap of a halide in r²SCAN is typically 25 to 35% too narrow, by our tests."], "caution": "Some of these results are doubtful; see the notes after them.", "values": {"electron_mass_mₑ": 32, "electron_masses_by_direction_mₑ": {"in the ab plane": "over 50", "along c": 11}, "electron_density_of_states_mass_mₑ": 28, "effective_density_of_conduction_states_at_300_K_per_cm3": 3.7e+21, "conduction_bottom_at": "Γ", "distance_to_the_next_conduction_band_eV": 0.0, "hole_mass_mₑ": 5.0, "hole_masses_by_direction_mₑ": {"in the ab plane": 12, "along c": 2.3}, "hole_density_of_states_mass_mₑ": 5.6, "effective_density_of_valence_states_at_300_K_per_cm3": 3.3e+20, "valence_top_at": "Γ", "distance_to_the_next_valence_band_eV": 0.0}, "structure": {"cell": {"a": 5.408, "c": 7.967}, "sites": [["La", "2a", 0, 0, 0], ["Y", "2f", 0.5, 0.5, 0.25], ["F", "4j", 0.3035, 0.3569, 0], ["F", "8k", 0.1773, 0.2735, 0.3122]], "relaxed_in": "r²SCAN", "starting_structure": "a calculated one from the Alexandria database"}, "ground_state": {"method": "r²SCAN", "program": "dft", "energy_above_hull_meV_per_atom": 92, "magnetic_order": "none"}, "notes_on_the_results": {"notes": ["Electrons, whose edge lies at Γ: 650 mₑ in the ab plane and 11.1 along c, with a harmonic mean of 32.2. Their density-of-states mass, with all bands and valleys, is 28.0 mₑ. At the edge's own wavevector, the next band lies 0.11 eV higher. Among the states within 0.1 eV of the edge, that vertical distance falls to zero.", "With spin–orbit coupling the conduction bottom is at M, so the electrons' masses may differ from these."], "on_the_method": {"known_error": "We have no test on bands as narrow as its electrons' and holes', whose masses depend strongly on the functional, and whose real carriers often hop as small polarons."}}, "run_times": {"this_property": ["r²SCAN single point with band energies (16 atoms, 36 k-points, bands at 40 k-points): 10 s on 4 vCPUs (AMD EPYC).", "r²SCAN single point with band energies, 4 runs (16 atoms, 36 k-points): from 7 s (bands at 159 k-points) to 19 s (bands at 320 k-points) on 16 vCPUs (AMD EPYC), summing to 51 s.", "BoltzTraP2, band interpolation and Boltzmann transport (16 atoms, 24 bands, 371 irreducible k-points): 11 s on 4 vCPUs (AMD EPYC).", "Together these used 15 vCPU-minutes."]}}